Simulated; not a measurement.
{"title": "A matched pair for the selective deposition of HfO₂: HfCl₄, with SiMe₂(C₂H₄CF₃)(NMe₂) as the inhibitor, on Ru(0001) and on HfO₂", "precursor": "HfCl₄ [hafnium tetrachloride]", "inhibitor": "SiMe₂(C₂H₄CF₃)(NMe₂) [(dimethylamino)dimethyl(3,3,3-trifluoropropyl)silane]", "series": ["Selective deposition: HfCl₄ [hafnium tetrachloride], after each inhibitor, on two surfaces. The first is bare Ru(0001), and the second is amorphous HfO₂ with 6.7 OH per nm²"], "method": "Plane-wave PAW DFT, on periodic slabs. Learned potentials quenched any glass and proposed the poses and paths, and r²SCAN+rVV10 refined the lowest, so it gives the structures, bond lengths and charges. The other functionals' energies are single points on those structures, with hybrids only where the slab has a gap. A lower pose or path may exist, and only a few sorts of first reaction were searched. On a layer those were up to three sorts at what is left of the surface, and one attack on the inhibitor.", "known_errors": "Such calculations failed our test of whether they predict a measured selectivity. A kinetic rule, which we fixed beforehand, turned their energies into a call of growth on one surface, on the other, or with no selectivity. It was right for 22 of 50 published cases (44%), where always saying “no selectivity” is right for 25. Of the 25 selective cases it got 6 and had 3 backwards, and it called 9 of the other 25 selective. Where all the functionals agreed it was right for 19 of 38. On 24 further cases it got 11, as does that same guess. This tests the slabs, the energies and that rule together, and says nothing of any one energy's accuracy. The simpler comparisons of rates that are given here weren't tested themselves, and neither they nor the methods' agreement should be read as a forecast of whether or where a film grows. Each surface is one small, ideal patch, which is taken to stay as it is. A rate is that of the most reactive site that was found, however scarce, so a face with few such sites can seem as reactive as one with many. Steps, grain boundaries, dirt, later reactions, the precursor's decomposition in the gas and the growth of nuclei are left out, so a ratio of first steps' rates isn't a film's selectivity. This method's transition states missed our check against measurements: r²SCAN+rVV10 put 18 of 19, mostly of small molecules on silicon and metals, lower against the gas than experiments do, and was off by 0.38 eV on average (76% of their mean size, or 3.7 decades in a rate at 250 °C), and rev-vdW-DF2 by 0.30 eV (59%). A second check judged r²SCAN+rVV10's mean errors by pass marks that we fixed beforehand. Its measurements are mostly of small molecules, and its desorptions mostly of weakly bound ones, near 200 K. The 55 free-energy barriers to desorption from metals were 22% off, mostly too high, which passes, but is no better than guessing one value for all (rev-vdW-DF2 was 30% off, mostly too low, and misses). Without Au and Ag r²SCAN+rVV10's error is 32%, which would miss. The 31 on bare oxides and graphite were 18% off, which passes (rev-vdW-DF2 was 29% off, and misses). The 20 prefactors of desorption were 1.5 decades off, mostly too high, which only just passes, but is no better than guessing one value for all. The 16 free-energy barriers to a first reaction on metals were 26% off, mostly too low, which misses (rev-vdW-DF2 was 26% off, mostly too low, and misses). The 14 free-energy barriers to a layer's decomposition on metals were 51% off, mostly too high, which misses, and is no better than guessing one value for all (rev-vdW-DF2 was 50% off, and misses). The worst was four times too high, in a perfect layer that left its fragments no free site, and 3 more layers gave no value. The 10 chances that a precursor reacts at a collision were 4.2 decades off, too high in 8, which misses, and is no better than guessing one value for all (rev-vdW-DF2 was 4.0 decades off, too high in 8, and misses). About half of those references are our estimates from the dose that saturates a face, whereas the calculation is for its best site. The 12 chances that H₂ or CH₄ reacts at a collision with a metal were 1.6 decades off, too high in 12, which passes (rev-vdW-DF2 was 1.0 decades off, too high in 10, and passes). The 43 full layers' densities were 27% off, which misses. On metals the outcome was right for 42 of 43 molecules that react on heating, and 18 of 27 that leave whole, which misses. Another 5 of its slowest cases hadn't ended. No rate was checked for a precursor of Mo, Ru or Hf, on a native oxide, or for any precursor on a layer.", "definitions": "Energies are electronic ones, in eV, with no zero-point term. A binding energy, a top and a reaction energy count from the surface and the molecule apart, and are negative where they lie lower. A reaction's top is its highest saddle, or what stands in for one, and its products may lie higher still. Its barrier is that top above the whole molecule's bound state, as it's given. No barrier was searched between that state and the gas or a path's start, so the desorption barrier is taken as the binding's size. A reaction's values are those of the site where its path was followed, and its product may lie lower at another. A table of the fastest reaction's rates takes each method's own fastest at each temperature. But on a layer each reaction's way in from the gas was followed too, and gives the top where it's the harder step. A layer's loss counts from the intact layer, with any co-reactant apart. It's that of one of the better-held molecules, so a weaker one may go sooner, and the last ones later. A method that has no value for it is given r²SCAN+rVV10's in the fates. Those and the uptakes are a freshly dosed layer's, before any co-reactant. A star marks what is bound to the surface, and ·H a molecule or ligand that has taken up a hydrogen.", "rates": {"about": "Rates are by transition-state theory, from each named method's energies on r²SCAN+rVV10's structures, with a value for each temperature. The spread is the range of the methods' logarithms. rev-vdW-DF2 and optB88-vdW are close kin, so their agreement shows little. Gases are ideal, with their translation, rigid rotation, symmetry number and spin. Calculated vibrations are r²SCAN+rVV10's harmonic ones, of the whole molecule and of the surface's light atoms that it engages. A small imaginary one counts as real, and any under 50 cm⁻¹ is raised to that. Vibrations from the clean face are r²SCAN+rVV10's harmonic ones for the same sort of state without the inhibitor, so they leave out any entropy that crowding takes. Estimated vibrations come from a rule of ours, which turns a gas's rigid motions into soft vibrations and is fitted to calculated ones, so their prefactors are only typical ones. On 919 calculated states, most of them outside that fit, it misses the free energy's thermal part by 12% on average (about 13-fold in a rate at 280 °C), and by far more with bulky ligands, so it's shifted to match a like calculated state where there is one. Every site is taken to cover 0.2 nm², to match the calculated one, to ignore its neighbours and to trap each molecule that strikes it while it's empty. Desorption follows from that by detailed balance. “At once” marks a constant over kT/h, about 10¹³ s⁻¹, where this theory fails and no spread is given. A reaction's rate is how fast an unreacted site is converted for good, if that were its only reaction. A product can fall back until its by-product leaves, or until a further step uses it up, which is assumed to take a second. Only the time that a site spends unreacted is counted, unless a reaction's note says otherwise, so a rate can exceed that step's. A layer's group that leaves as a molecule counts as lost only once it's in the gas. An H atom that splits off an arriving molecule on a metal is assumed not to return. The rate includes the wait for a molecule, so it can't exceed the collisions, and methods that all reach that limit may still differ on the barrier. Tunnelling, other conformers and a weakly bound molecule's free gliding are left out, so the spread isn't the whole error. These are single steps on an ideal face, and not rates of growth.", "celsius": [150, 250, 350], "pressures_Pa": {"precursor": 10, "inhibitor": 100}}, "surfaces": {"Ru(0001)": {"is": "bare Ru(0001)", "work_function_eV": {"r²SCAN+rVV10": 5.15}}, "HfO₂": {"is": "amorphous HfO₂ with 6.7 OH per nm²", "note": "This is one patch of 1.2 nm² of one glass, whose sites differ from each other and from other patches'.", "slab's_band_edges_from_the_vacuum_eV": {"r²SCAN+rVV10": {"highest_filled": -5.69, "lowest_empty": -1.4}, "HSE06-D3(BJ)": {"highest_filled": -6.39, "lowest_empty": -1.07}}}}, "precursor_on_the_clean_surfaces": {"Ru(0001)": {"whole_molecule": {"held_by": "4 bonds between its Hf and the face's Ru and 3 bonds between its Cl and the face's Ru", "shortest_distances_Å": {"its Hf to the face's Ru": 2.54, "its Cl to the face's Ru": 2.45}, "its_most_stretched_bond": "Hf–Cl, by 10%", "bader_charge_of_the_bound_molecule_e": -0.32, "binding_energy_eV": {"r²SCAN+rVV10": -2.91, "rev-vdW-DF2": -2.4, "optB88-vdW": -2.38, "spread": "0.53 eV (18%)"}, "vibrations": "calculated", "desorption": {"log10_prefactor_per_second_at_250_C": 17.1, "log10_rate_constant_per_second": {"r²SCAN+rVV10": [-16.3, -9.9, -5.6], "rev-vdW-DF2": [-10.2, -5.0, -1.4], "optB88-vdW": [-9.9, -4.7, -1.2], "spread": [6.4, 5.2, 4.4]}}}, "fastest_reaction_by_r²SCAN+rVV10_at_250_C": {"equation": "HfCl₄ → HfCl₃* + Cl*", "doubts": ["Some of these results are doubtful; see the notes after them."], "sort": "scission of its Hf–Cl bond", "lengths_at_its_top_Å": {"Hf–Cl, parting": 4.21}, "bader_charge_of_the_gas's_atoms_at_its_end_e": -0.28, "reaction_energy_eV": {"r²SCAN+rVV10": -2.92, "rev-vdW-DF2": -2.41, "optB88-vdW": -2.32, "spread": "0.60 eV (21%)"}, "vibrations": "calculated", "log10_prefactor_per_second_at_250_C": 12.7, "notes_on_the_results": {"doubts": ["By r²SCAN+rVV10 at 250 °C its product mostly falls back, so its rate rests on the assumed further step, and would be higher if that is quicker, as when its parts move apart on the metal or one of them desorbs.", "Its saddle is very loose, or another motion's."]}}}, "HfO₂": {"cell": "1.19 nm², 105 atoms before the gas, 1×1 k-points and 540 eV", "whole_molecule": {"held_by": "2 bonds between its Hf and the face's O, 1 bond between its Cl and the face's Hf and 2 hydrogen bonds between its Cl and the face's H", "shortest_distances_Å": {"its Hf to the face's O": 2.13, "its Cl to the face's Hf": 2.75, "its Cl to the face's H": 2.24}, "its_most_stretched_bond": "Hf–Cl, by 9%", "bader_charge_of_the_bound_molecule_e": -0.12, "binding_energy_eV": {"r²SCAN+rVV10": -2.85, "rev-vdW-DF2": -2.36, "optB88-vdW": -2.59, "HSE06-D3(BJ)": -3.03, "ωB97M-V": -3.01, "spread": "0.67 eV (24%)"}, "vibrations": "calculated", "desorption": {"log10_prefactor_per_second_at_250_C": 17.6, "log10_rate_constant_per_second": {"r²SCAN+rVV10": [-15.0, -8.7, -4.5], "rev-vdW-DF2": [-9.2, -4.1, -0.6], "optB88-vdW": [-11.9, -6.3, -2.5], "HSE06-D3(BJ)": [-17.2, -10.5, -6.0], "ωB97M-V": [-16.9, -10.3, -5.9], "spread": [8.0, 6.4, 5.4]}}}, "fastest_reaction_by_r²SCAN+rVV10_at_250_C": {"equation": "O–H* + HfCl₄ → O–HfCl₃* + HCl", "sort": "exchange of its Cl with the face's O–H", "lengths_at_its_top_Å": {"O–H, parting": 1.39, "H–Cl, forming": 1.43, "Hf–O, forming": 1.88}, "reaction_energy_with_the_by_product_in_the_gas_eV": {"r²SCAN+rVV10": -1.53, "rev-vdW-DF2": -1.23, "optB88-vdW": -1.38, "HSE06-D3(BJ)": -1.68, "ωB97M-V": -1.65, "spread": "0.45 eV (29%)"}, "desorption_barrier_of_the_by_product_eV": {"r²SCAN+rVV10": 0.39, "rev-vdW-DF2": 0.37, "optB88-vdW": 0.41, "HSE06-D3(BJ)": 0.42, "ωB97M-V": 0.34, "spread": "0.08 eV (21%)"}, "vibrations": "calculated", "log10_prefactor_per_second_at_250_C": 12.5}, "other_reactions": [{"equation": "HfCl₄ → HfCl₃* + Cl*", "r²SCAN+rVV10": {"reaction_energy_eV": -2.65}, "notes_on_the_results": {"doubts": ["At 250 °C its product mostly falls back."]}}]}}, "inhibitor_on_the_clean_surfaces": {"Ru(0001)": {"whole_molecule": {"held_by": "1 bond between its N and the face's Ru", "shortest_distances_Å": {"its N to the face's Ru": 2.35}, "its_most_stretched_bond": "Si–N, by 5%", "bader_charge_of_the_bound_molecule_e": -0.02, "binding_energy_eV": {"r²SCAN+rVV10": -1.64, "rev-vdW-DF2": -1.23, "optB88-vdW": -1.36, "spread": "0.41 eV (25%)"}, "vibrations": "calculated", "desorption": {"log10_prefactor_per_second_at_250_C": 19.9, "log10_rate_constant_per_second": {"r²SCAN+rVV10": [0.7, 4.4, 6.8], "rev-vdW-DF2": [5.6, 8.4, 10.2], "optB88-vdW": [4.1, 7.1, 9.2], "spread": [4.9, 4.0, 3.4]}}}, "fastest_reaction_by_r²SCAN+rVV10_at_250_C": {"equation": "SiMe₂(C₂H₄CF₃)(NMe₂) → C₇H₁₅F₃NSi* + H*, by C–H scission", "doubts": ["Some of these results are doubtful; see the notes after them."], "sort": "scission of one of its C–H bonds", "lengths_at_its_top_Å": {"C–H, parting": 1.44}, "bader_charge_of_the_gas's_atoms_at_its_end_e": -0.66, "reaction_energy_eV": {"r²SCAN+rVV10": -2.45, "rev-vdW-DF2": -1.96, "optB88-vdW": -1.9, "spread": "0.55 eV (22%)"}, "vibrations": "calculated", "log10_prefactor_per_second_at_250_C": 12.3, "notes_on_the_results": {"doubts": ["On its path the molecule comes near its periodic image, so the values include that contact.", "Its reaction energy is that of a lower form of the product, to which no way was calculated."]}}, "other_reactions": [{"equation": "SiMe₂(C₂H₄CF₃)(NMe₂) → SiMe₂(C₂H₄CF₃)* + NMe₂*", "doubts": ["Some of these results are doubtful; see the notes after them."], "r²SCAN+rVV10": {"reaction_energy_eV": -2.33}, "notes_on_the_results": {"doubts": ["On its path the molecule comes near its periodic image, so the values include that contact.", "Its reaction energy is that of a lower form of the product, to which no way was calculated."]}}]}, "HfO₂": {"cell": "1.19 nm², 105 atoms before the gas, 1×1 k-points and 570 eV", "whole_molecule": {"held_by": "1 bond between its N and the face's Hf", "shortest_distances_Å": {"its N to the face's Hf": 2.68}, "its_most_stretched_bond": "Si–N, by 4%", "bader_charge_of_the_bound_molecule_e": 0.0, "binding_energy_eV": {"r²SCAN+rVV10": -1.37, "rev-vdW-DF2": -1.04, "optB88-vdW": -1.43, "HSE06-D3(BJ)": -1.44, "ωB97M-V": -1.51, "spread": "0.47 eV (34%)"}, "vibrations": "calculated", "desorption": {"log10_prefactor_per_second_at_250_C": 20.2, "log10_rate_constant_per_second": {"r²SCAN+rVV10": [5.5, 8.3, 10.2], "rev-vdW-DF2": [9.3, 11.4, 12.8], "optB88-vdW": [4.7, 7.6, 9.6], "HSE06-D3(BJ)": [4.6, 7.6, 9.6], "ωB97M-V": [3.7, 6.9, 9.0], "spread": [5.6, 4.5, 3.8]}}}, "fastest_reaction_by_r²SCAN+rVV10_at_250_C": {"equation": "O–H* + SiMe₂(C₂H₄CF₃)(NMe₂) → O–SiMe₂(C₂H₄CF₃)* + HNMe₂", "doubts": ["Some of these results are doubtful; see the notes after them."], "sort": "exchange of its NMe₂ with the face's O–H", "lengths_at_its_top_Å": {"O–H, parting": 2.09, "H–N, forming": 1.03, "Si–O, forming": 2.19}, "reaction_energy_with_the_by_product_in_the_gas_eV": {"r²SCAN+rVV10": -1.41, "rev-vdW-DF2": -1.15, "optB88-vdW": -1.4, "HSE06-D3(BJ)": -1.41, "ωB97M-V": -1.44, "spread": "0.29 eV (21%)"}, "vibrations": "calculated", "log10_prefactor_per_second_at_250_C": 12.2, "notes_on_the_results": {"doubts": ["Its saddle is that of one stage of the reaction, and wasn't joined to the reactants and the product, so a higher one may lie on the way."]}}, "other_reactions": [{"equation": "SiMe₂(C₂H₄CF₃)(NMe₂) → SiMe₂(C₂H₄CF₃)* + NMe₂*", "doubts": ["Some of these results are doubtful; see the notes after them."], "r²SCAN+rVV10": {"reaction_energy_eV": -0.72}, "notes_on_the_results": {"doubts": ["At 250 °C its product mostly falls back.", "One of its bonds parts where no saddle was located, so its saddle is that of another stage."]}}]}}, "inhibitor_layers": {"Ru(0001)": {"form": "a layer of SiC₇H₁₅NF₃ from SiMe₂(C₂H₄CF₃)(NMe₂), held by C–Ru and N–Ru bonds (SiMe₂(C₂H₄CF₃)(NMe₂) → SiC₇H₁₅NF₃* + ½ H₂)", "molecules_in_the_cell": 3, "molecules_per_nm2": 1.9, "height_Å": 6.2, "bonds_to_the_face": {"C–Ru": {"for_each_molecule": 2.7, "mean_Å": 2.29}, "N–Ru": {"for_each_molecule": 1.0, "mean_Å": 2.36}}, "share_of_the_face_hidden_from_above": 0.92, "widest_opening_from_above_Å": 1.3, "widest_opening_with_one_missing_Å": 5.2, "energy_of_adding_the_first_eV": {"r²SCAN+rVV10": -1.74, "rev-vdW-DF2": -1.38, "optB88-vdW": -1.37, "spread": "0.37 eV (21%)"}, "loss_by_heat": {"equation": "C₇H₁₅F₃NSi* → CH₂* + C₆H₁₃F₃NSi*", "doubts": ["Only the scission of one of each molecule's Si–C bonds was searched. Its other bonds may part far sooner.", "Some of these results are doubtful; see the notes after them."], "reaction_energy_eV": {"rev-vdW-DF2": -0.24, "optB88-vdW": -0.14}, "vibrations": "calculated and estimated", "log10_rate_of_crossing_its_top_per_molecule_per_second": {"rev-vdW-DF2": [10.7, 11.3], "optB88-vdW": [10.1, 10.6, 10.9]}, "notes_on_the_results": {"doubts": ["By r²SCAN+rVV10 at 250 °C its product mostly falls back, so its rate of crossing is an upper limit on its decomposing by this path.", "In C₇H₁₅F₃NSi* → CH₂* + C₆H₁₃F₃NSi* nothing was followed to the gas. Its products lie where the path ended, which may be far above their lowest places. So the molecule may decompose nearly as fast as it crosses that top."]}}}, "HfO₂": {"form": "a layer of SiC₅H₁₀F₃ from SiMe₂(C₂H₄CF₃)(NMe₂), held by Si–O bonds, in place of some of the face's H (SiMe₂(C₂H₄CF₃)(NMe₂) + H* → SiC₅H₁₀F₃* + C₂H₇N)", "molecules_in_the_cell": 2, "molecules_per_nm2": 1.7, "height_Å": 3.6, "bonds_to_the_face": {"Si–O": {"for_each_molecule": 1.0, "mean_Å": 1.64}}, "share_of_the_face_hidden_from_above": 0.74, "widest_opening_from_above_Å": 3.4, "widest_opening_with_one_missing_Å": 7.3, "face's_protons_left_in_the_cell": {"O–H": 6}, "energy_of_adding_the_first_eV": {"r²SCAN+rVV10": -1.41, "rev-vdW-DF2": -1.15, "optB88-vdW": -1.39, "HSE06-D3(BJ)": -1.4, "ωB97M-V": -1.44, "spread": "0.29 eV (21%)"}, "loss_by_heat": {"equation": "C₅H₁₀F₃OSi* + H* → C₅H₁₁F₃OSi", "note": "In r²SCAN+rVV10 its top is crossed far faster than this, and the rate is set by the escape of what leaves.", "reaction_energy_with_the_by_product_adsorbed_eV": {"r²SCAN+rVV10": 0.76, "rev-vdW-DF2": 0.65, "optB88-vdW": 0.7, "HSE06-D3(BJ)": 0.71, "ωB97M-V": 0.83, "spread": "0.18 eV (24%)"}, "reaction_energy_with_the_by_product_in_the_gas_eV": {"r²SCAN+rVV10": 2.44, "rev-vdW-DF2": 2.02, "optB88-vdW": 2.42, "HSE06-D3(BJ)": 2.33, "ωB97M-V": 2.57, "spread": "0.55 eV (23%)"}, "vibrations": "calculated", "log10_rate_per_molecule_per_second": {"r²SCAN+rVV10": [-8.5, -3.1, 0.5], "rev-vdW-DF2": [-3.5, 0.9, 3.8], "optB88-vdW": [-8.3, -3.0, 0.6], "HSE06-D3(BJ)": [-7.2, -2.1, 1.3], "ωB97M-V": [-10.1, -4.4, -0.6], "spread": [6.6, 5.3, 4.4]}}}}, "precursor_on_a_full_layer": {"HfO₂": {"note": "These take the layer as given, though r²SCAN+rVV10 doesn't show it to stay at 350 °C.", "cell": "1.19 nm², with 141 atoms in the slab and its layer, 1×1 k-points and a cutoff of 570 eV", "whole_molecule": {"held_by": "no bond or hydrogen bond, going by distances", "shortest_distances_Å": {"its Cl to the face's H": 2.67}, "height_of_its_Hf_above_the_undisturbed_layer's_highest_heavy_atom_Å": 0.0, "bader_charge_of_the_bound_molecule_e": 0.02, "binding_energy_eV": {"r²SCAN+rVV10": -0.6, "rev-vdW-DF2": -0.52, "optB88-vdW": -0.79, "HSE06-D3(BJ)": -0.8, "ωB97M-V": -0.69, "spread": "0.28 eV (47%)"}, "vibrations": "estimated", "desorption": {"log10_prefactor_per_second_at_250_C": 16.5, "log10_rate_constant_per_second": {"r²SCAN+rVV10": [10.6, 11.8, 12.5], "rev-vdW-DF2": [11.6, 12.5, "at once"], "optB88-vdW": [8.5, 10.0, 11.0], "HSE06-D3(BJ)": [8.3, 9.9, 10.9], "ωB97M-V": [9.6, 10.9, 11.8], "spread": [3.3, 2.6, null]}}}, "other_reactions": [{"equation": "O–[C₅H₁₀F₃Si]* + HfCl₄ → O–HfCl₃* + [C₅H₁₀F₃Si]Cl, where the inhibitor's group is in square brackets", "r²SCAN+rVV10": {"reaction_energy_with_the_by_product_in_the_gas_eV": 0.24}}]}}, "precursor_on_a_layer_with_one_molecule_missing": {"Ru(0001)": {"note": "These take the layer as given, though r²SCAN+rVV10 doesn't show it to stay at 150 or 250 or 350 °C.", "cell": "1.57 nm², with 154 atoms in the slab and its layer, 2×2 k-points and a cutoff of 570 eV", "not_searched": ["No further reaction was searched, since in the learned potential the precursor reacts freely with the face itself."], "whole_molecule": {"held_by": "bonding of its Hf to the face's Ru and bonding of its Cl to the face's Ru", "shortest_distances_Å": {"its Cl to the face's Ru": 2.45, "its Hf to the face's Ru": 2.55}, "height_of_its_Hf_above_the_undisturbed_layer's_highest_heavy_atom_Å": -3.3, "bader_charge_of_the_bound_molecule_e": -0.46, "binding_energy_eV": {"r²SCAN+rVV10": -3.2, "rev-vdW-DF2": -2.68, "optB88-vdW": -2.74, "spread": "0.52 eV (16%)"}, "vibrations": "estimated", "desorption": {"log10_prefactor_per_second_at_250_C": 17.6, "log10_rate_constant_per_second": {"r²SCAN+rVV10": [-19.8, -12.6, -7.8], "rev-vdW-DF2": [-13.6, -7.6, -3.6], "optB88-vdW": [-14.3, -8.2, -4.1], "spread": [6.2, 5.0, 4.2]}}}, "fastest_reaction_by_r²SCAN+rVV10_at_250_C": {"equation": "HfCl₄ → HfCl₃* + Cl*", "doubts": ["Some of these results are doubtful; see the notes after them."], "sort": "scission of its Hf–Cl bond", "lengths_at_its_top_Å": {"Hf–Cl, parting": 4.08}, "reaction_energy_eV": {"r²SCAN+rVV10": -3.16, "rev-vdW-DF2": -2.64, "optB88-vdW": -2.66, "spread": "0.52 eV (16%)"}, "vibrations": "from the clean face and estimated", "log10_prefactor_per_second_at_250_C": 13.1, "notes_on_the_results": {"doubts": ["By r²SCAN+rVV10 at 250 °C its product mostly falls back, so its rate rests on the assumed further step, and would be higher if that is quicker, as when its parts move apart on the metal or one of them desorbs.", "Its saddle wasn't followed down to the reactants and the products.", "The search moved inhibitors by up to 2.7 Å across the face, and the energies include that. No barrier to those moves was calculated, so the layer may block more than this shows."]}}}, "HfO₂": {"note": "These take the layer as given, though r²SCAN+rVV10 doesn't show it to stay at 350 °C.", "cell": "1.19 nm², with 123 atoms in the slab and its layer, 1×1 k-points and a cutoff of 570 eV", "whole_molecule": {"held_by": "bonding of its Hf to the face's O and hydrogen bonding of its Cl to the face's H", "shortest_distances_Å": {"its Cl to the face's H": 2.17, "its Hf to the face's O": 1.96}, "height_of_its_Hf_above_the_undisturbed_layer's_highest_heavy_atom_Å": -3.2, "bader_charge_of_the_bound_molecule_e": -0.2, "binding_energy_eV": {"r²SCAN+rVV10": -2.17, "rev-vdW-DF2": -1.78, "optB88-vdW": -2.08, "HSE06-D3(BJ)": -2.46, "ωB97M-V": -2.3, "spread": "0.68 eV (31%)"}, "vibrations": "estimated", "desorption": {"log10_prefactor_per_second_at_250_C": 19.5, "log10_rate_constant_per_second": {"r²SCAN+rVV10": [-6.4, -1.4, 1.9], "rev-vdW-DF2": [-1.8, 2.3, 5.1], "optB88-vdW": [-5.4, -0.6, 2.6], "HSE06-D3(BJ)": [-9.9, -4.3, -0.5], "ωB97M-V": [-8.0, -2.7, 0.9], "spread": [8.1, 6.6, 5.6]}}}, "fastest_reaction_by_r²SCAN+rVV10_at_250_C": {"equation": "O–H* + HfCl₄ → O–HfCl₃* + HCl", "doubts": ["Some of these results are doubtful; see the notes after them."], "sort": "exchange of its Cl with the face's O–H", "lengths_at_its_top_Å": {"O–H, parting": 1.15, "H–Cl, forming": 1.63, "Hf–O, forming": 2.0}, "reaction_energy_with_the_by_product_in_the_gas_eV": {"r²SCAN+rVV10": -1.06, "rev-vdW-DF2": -0.72, "optB88-vdW": -0.95, "HSE06-D3(BJ)": -1.22, "ωB97M-V": -1.27, "spread": "0.55 eV (52%)"}, "desorption_barrier_of_the_by_product_eV": {"r²SCAN+rVV10": 0.45, "rev-vdW-DF2": 0.4, "optB88-vdW": 0.49, "HSE06-D3(BJ)": 0.49, "ωB97M-V": 0.44, "spread": "0.09 eV (20%)"}, "vibrations": "calculated and from the clean face and estimated", "log10_prefactor_per_second_at_250_C": 13.1, "notes_on_the_results": {"doubts": ["Its saddle wasn't followed down to the reactants and the products."]}}, "other_reactions": [{"equation": "HfCl₄ → HfCl₃* + Cl*", "doubts": ["Some of these results are doubtful; see the notes after them."], "r²SCAN+rVV10": {"reaction_energy_eV": -2.23}, "notes_on_the_results": {"doubts": ["At 250 °C its product mostly falls back.", "Its saddle is so flat that the precursor's and the reacting atoms' vibrations show no unstable mode, so it may be only a shoulder.", "Other bonds changed too, or an inhibitor was pushed up, and the energies include that."]}}, {"equation": "O–[C₅H₁₀F₃Si]* + HfCl₄ → O–HfCl₃* + [C₅H₁₀F₃Si]Cl, where the inhibitor's group is in square brackets", "doubts": ["Some of these results are doubtful; see the notes after them."], "r²SCAN+rVV10": {"reaction_energy_with_the_by_product_in_the_gas_eV": -0.12}, "notes_on_the_results": {"doubts": ["Other bonds changed too, or an inhibitor was pushed up, and the energies include that."]}}]}}, "comparison": {"about": "These are calculated steps on ideal slabs, and no forecast of whether or where a film grows, even where the methods agree. A rule that we built on such steps called 22 of 50 published cases of selective deposition rightly (44%), where always saying “no selectivity” gets 25. What follows comes from the same states as the rates above. The precursor's uptake is how often an empty site gains it for at least a second. Where the bound molecule stays that long, every collision is assumed to count, less any that a calculated saddle before that state turns back. Otherwise it's the collisions times the chance of its likeliest reaction that leaves its central atom there. It has a range where a product can fall back or carry that atom off, or where the whole molecule, if it ignored its neighbours, would fill most sites but leaves within a second, as the further step that uses that state up takes a second or no time. Where r²SCAN+rVV10 has a by-product leave within that second, its calculated exit is the further step, and gives no range. By our own criterion the inhibitor stays where a lone molecule takes the layer's form within 100 s at 100 Pa, and then can't return to the gas within a second. A form that loses an H to a metal, or an acidic one to a bare metallic nitride's N or a metal's adsorbed O (whose hop to the metal is assumed), stays instead unless it's over 0.2 eV uphill in free energy, with that H adsorbed or gone as H₂ at 0.1 Pa, and always where we lack the H's energy. The layer is then taken to be complete, unless heat removes one of its molecules, or takes one over the top of a scission on a metal (other than a β hydrogen's), within a second, which may only thin it, and the precursor then has no rate. Nor has it where a form that wouldn't last crosses such a top, or loses one of two fragments other than H, sooner than it returns to the gas. Otherwise, where no form stays the surface is taken to be clean, though a few molecules may still break there, and where only another form does, whose layer wasn't calculated, the precursor has no rate. A layer is full by our own cut-off on what a further molecule gains, and a missing molecule's site is as it was before the inhibitor came. Further bonds, cross-links and reactions of a molecule's leftover ligands are left out, and only a few sorts of loss were searched. A form that has given off a by-product is assumed not to return, though on a hydroxylated oxide it might, by taking a neighbouring OH's proton.", "the_inhibitor's_fate": {"Ru(0001)": {"note": "These leave out a possible way of decomposing, which wasn't searched.", "r²SCAN+rVV10": ["thins or decomposes", "thins or decomposes", "thins or decomposes"], "rev-vdW-DF2": ["thins or decomposes", "thins or decomposes", "thins or decomposes"], "optB88-vdW": ["thins or decomposes", "thins or decomposes", "thins or decomposes"]}, "HfO₂": {"r²SCAN+rVV10": ["stays", "stays", "thins or decomposes"], "rev-vdW-DF2": ["stays", "reacts too slowly to stay", "reacts too slowly to stay"], "optB88-vdW": ["stays", "stays", "thins or decomposes"], "HSE06-D3(BJ)": ["stays", "stays", "thins or decomposes"], "ωB97M-V": ["stays", "stays", "stays"]}}, "log10_of_the_precursor's_uptake_on_Ru(0001)_over_that_on_HfO₂": {"without the inhibitor": {"r²SCAN+rVV10": [0.0, 0.0, 0.0], "rev-vdW-DF2": [0.0, 0.0, 0.0], "optB88-vdW": [0.0, 0.0, 0.0], "spread": [0.0, 0.0, 0.0]}}, "at_250_C": {"without the inhibitor": "By r²SCAN+rVV10, on Ru(0001) the precursor binds by 2.9 eV and stays, and is assumed to be taken up at every collision, which is an upper limit, as any barrier on its way in is left out. On HfO₂ the precursor binds by 2.8 eV and stays, and is assumed to be taken up at every collision, which is an upper limit, as any barrier on its way in is left out. Its calculated uptake is within tenfold on the two by all 3 methods. It's over 1 s⁻¹ on both by all 3 methods."}}}